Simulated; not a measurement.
{"formula": "CsH2PO4", "space_group": "P2_1/c", "property": "refractive index and optical absorption", "method": {"name": "r²SCAN by independent particles, moved to HSE06's gap, without excitons, local fields, phonons or spin–orbit coupling", "program": "dft", "known_error": "In our tests on 54 crystals with direct gaps over 1.2 eV, it missed the refractive index measured below the gap by 3% on average, while Abbe numbers were about a quarter too high, and absorption near the edge was often only half the measured."}, "notes": ["The onsets share the error of HSE06's gap. In our tests on 19 crystals other than halides to which it gave over 6 eV, HSE06 missed the measured gap, mostly an edge of absorption, by 0.65 eV on average, and was usually too narrow.", "The remaining notes are on the crystal's structure and ground state.", "The gap in r²SCAN is typically 20 to 30% too narrow, by our tests."], "values": {"refractive_index_at_long_wavelengths": 1.53, "electronic_permittivity": 2.35, "refractive_index_at_589_nm": 1.54, "refractive_index_at_589_nm_by_polarisation": {"along b": 1.53, "perpendicular to the ab plane": 1.54, "along a": 1.55}, "birefringence_at_long_wavelengths": 0.023, "birefringence_at_589_nm": 0.024, "abbe_number": 81, "onset_of_direct_absorption_at_1_per_μm_eV": 8.25, "onset_above_band_gap_eV": 1.19, "onset_of_direct_absorption_at_10_per_μm_eV": 9.0, "direct_absorption_at_589_nm_per_μm": 0, "efficiency_of_an_ideal_solar_cell_0.5_μm_thick_by_direct_absorption_percent": 0.0}, "measured": ["Measured on CsH2PO4 (P21/m): refractive index 1.508 (at 589 nm, least principal value, optical microscopy).", "Measured on CsH2PO4 (P21/m): refractive index 1.524 (at 589 nm, greatest principal value, optical microscopy)."], "structure": {"cell": {"a": 4.917, "b": 6.309, "c": 15.835, "beta": 107.21}, "sites": [["Cs", "4e", 0.2416, 0.2482, 0.3826], ["H", "4e", 0.1772, 0.7425, 0.4271], ["H", "4e", 0.4581, 0.0178, 0.7361], ["P", "4e", 0.2902, 0.236, 0.1311], ["O", "4e", 0.0002, 0.2458, 0.054], ["O", "4e", 0.2817, 0.0525, 0.6841], ["O", "4e", 0.2916, 0.0448, 0.1891], ["O", "4e", 0.4756, 0.7433, 0.412]], "relaxed_in": "r²SCAN", "starting_structure": "a calculated one from the Materials Project"}, "ground_state": {"method": "r²SCAN", "program": "dft", "energy_above_hull_meV_per_atom": 0, "magnetic_order": "none"}, "notes_on_the_results": {"notes": ["Every transition is moved up by 1.10 eV, which makes the least direct gap 7.15 eV, as in HSE06. The band gap in HSE06 is 7.07 eV, and without phonons nothing is absorbed between the two.", "The transition across r²SCAN's least direct gap, at Γ, is weak: its Kane energy 2|p|²/m is 0.04 eV, as a mean over polarisations. That is summed over the 2 transitions within about 0.03 eV of the lowest. The first transition at that point whose mean Kane energy is 1 eV or more lies 1.45 eV higher.", "Direct absorption that is under 1 per μm, but can still matter in a thick piece, begins at the least direct gap of 7.15 eV.", "Some polarisation reaches 1 per μm at 8.17 eV, and at 8.33 eV all of them do, a spread of 0.16 eV. The first polarisation lies at 19° from c and the last along b, 90° apart.", "Up to 14 eV, the mean ε₂, smoothed by 0.1 eV, has peaks of 1.9 at 10.6 eV and 2.4 at 13.2 eV."]}, "run_times": {"this_property": ["HSE06 single point with band energies (32 atoms, 18 k-points, bands at 6 k-points): 27 s on 16 vCPUs (AMD EPYC).", "r²SCAN single point with independent-particle optics (32 atoms, 40 k-points, 20-point k-mesh for the optics, 186 bands, k·p interpolation between the k-points): 30 s on 16 vCPUs (AMD EPYC).", "r²SCAN single point with independent-particle optics (32 atoms, 40 k-points, 1 k-point for the optics, 68 empty bands): 19 s on 16 vCPUs (AMD EPYC).", "Together these used 20 vCPU-minutes."]}}